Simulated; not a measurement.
{"formula": "RbTeCl6", "space_group": "R-3m", "property": "relaxed structure and formation energy", "method": {"name": "r²SCAN+rVV10", "program": "dft"}, "notes": ["The values with spin–orbit coupling rest on a further run, with no atom moved. All the others leave it out.", "The hull is built from a list of measured and predicted phases of these elements, in the same method. Most of those were relaxed by a learned potential and then loosely by DFT, which in a few left the potential's cell as it was.", "The states at the Fermi level are averaged over about 0.1 eV.", "The formation energy is relative to bcc Rb, trigonal Te and Cl₂ molecules."], "caution": "Some of these results are doubtful; see the notes after them.", "structure": {"cell": {"a": 9.706, "c": 8.433}, "sites": [["Rb", "3a", 0, 0, 0], ["Te", "3b", 0, 0, 0.5], ["Cl", "18h", 0.1175, 0.8825, 0.6734]], "relaxed_in": "r²SCAN+rVV10", "before_relaxation": {"source": "a calculated one from the Alexandria database", "space_group": "C2/m", "cell": {"a": 8.527, "b": 10.295, "c": 6.623, "beta": 112.58}, "sites": [["Rb", "2a", 0, 0, 0], ["Te", "2d", 0, 0.5, 0.5], ["Cl", "4i", 0.229, 0, 0.5564], ["Cl", "8j", 0.1211, 0.3318, 0.7864]]}}, "values": {"formation_energy_eV_per_atom": -1.115, "energy_above_hull_meV_per_atom": 38, "cohesive_energy_eV_per_atom": 2.52, "band_gap_eV": 0.0, "states_at_fermi_level_per_eV_per_atom": 0.37, "unenhanced_sommerfeld_coefficient_mJ_per_K2_per_mol_of_atoms": 0.87, "density_g_per_cm3": 3.08, "volume_Å3_per_atom": 28.67, "magnetic_order": "none", "formation_energy_with_spin_orbit_eV_per_atom": -1.108, "band_gap_with_spin_orbit_eV": 0.0, "states_at_fermi_level_with_spin_orbit_per_eV_per_atom": 0.37, "dimensions_of_bonding": 3, "is_polar": false, "nearest_neighbours_Å": {"Te–Cl": 2.46, "Rb–Cl": 3.39}, "neighbours": {"Rb": "12 Cl (6 at 3.39 and 6 at 3.63 Å)", "Te": "6 Cl at 2.46 Å [TeCl₆ octahedron]", "Cl": "1 Te at 2.46 Å and 2 Rb at 3.39 and 3.63 Å"}, "lowest_mixture_of_other_formulas": [{"formula": "Rb2TeCl6", "space_group": "Fm-3m", "share_of_atoms": 0.562, "formation_energy_eV_per_atom": -1.558, "structure_is_from": "the Materials Project"}, {"formula": "TeCl4", "space_group": "C2/c", "share_of_atoms": 0.312, "formation_energy_eV_per_atom": -0.803, "structure_is_from": "the Materials Project"}, {"formula": "Cl2", "space_group": "Cmce", "share_of_atoms": 0.125, "formation_energy_eV_per_atom": -0.207, "structure_is_from": "the Materials Project"}], "energy_above_that_mixture_meV_per_atom": 38}, "notes_on_the_results": {"notes": ["DFT reaches this structure both by itself and after a learned potential has taken the relaxation's first steps. No distortion of lower symmetry was looked for, except any that an order of spins or orbitals brings, so the crystal may be unstable against one.", "The crystal's relaxation began in space group C2/m with 8 atoms in the primitive cell, and ended within 0.03 Å of the higher symmetry of space group R-3m.", "No other structure of this formula was found to lie lower.", "No moments survive from a start with parallel spins.", "By the formula's charges, its Te has a partly filled s shell, so in the real crystal those ions may split into two valences and open a gap. In our tests BaBiO₃, SrBiO₃ and BiO₂ were metals with one Bi site, but had gaps in lower forms with two."], "on_the_method": {"known_error": "On compounds with a large volume per atom in our tests, it missed measured formation enthalpies by 0.06 eV per atom and volumes by 1.7% on average. Its competing phases and elements may have used any of our builds. Put on one zero, their energies agreed within 0.13 meV per atom in nine of ten, but about one magnetic run in fifty ended in another state."}}, "run_times": {"relaxation_and_ground_state": ["The learned potential PET-MAD, first guess at the structure, which DFT may not use (8 atoms): 13 s on 4 vCPUs (AMD EPYC).", "r²SCAN+rVV10 single point, 3 runs (8 atoms): from 9 s (144 k-points, light settings) to 11 s (40 k-points, spin-polarised) on 4 vCPUs (Intel Xeon), summing to 31 s.", "r²SCAN+rVV10 single point (8 atoms, 144 k-points, spin-polarised, light settings): 11 s on 16 vCPUs (Intel Xeon).", "r²SCAN+rVV10 relaxation, 4 runs (8 atoms): from 8 s (60 k-points, 5 steps) to 49 s (378 k-points, 6 steps) on 4 vCPUs, summing to 90 s.", "r²SCAN+rVV10 single point with band energies (8 atoms, 200 k-points, bands at 329 k-points): 34 s on 4 vCPUs (Intel Xeon 6975P-C).", "r²SCAN+rVV10 single point with density of states (8 atoms, 80 k-points, 640-point k-mesh for the density of states): 15 s on 4 vCPUs (Intel Xeon Platinum 8488C).", "r²SCAN+rVV10+SOC single point with density of states (8 atoms, 80 k-points, 640-point k-mesh for the density of states): 20 s on 16 vCPUs (AMD EPYC).", "Together these used 20 vCPU-minutes."]}}